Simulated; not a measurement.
{"formula": "Ba2PdAu4Ga3", "space_group": "P-4m2", "property": "plasma frequency and Fermi velocity", "method": {"name": "r²SCAN", "program": "The DFT code and BoltzTraP2 26.3.1", "known_error": "In our tests on 28 metals, its plasma frequencies missed the measured ones by 13% in the median and were mostly too high, most of all in the magnets Fe and FeSn, at 1.7 and 2.6 times the measured."}, "notes": ["BoltzTraP2 interpolated the bands from 594 irreducible k-points. The sums over the Fermi surface are at 300 K, without spin–orbit coupling. The plasma frequency is Drude's, unscreened. All electrons are taken to have one mean free path λ, which isn't calculated. Correlations that make electrons heavier are left out."], "values": {"plasma_frequency_eV": 4.4, "rms_fermi_velocity_1e5_m_per_s": 6.22, "resistivity_times_mean_free_path_1e-16_ohm_m2": 16.3, "lowest_plasma_frequency_eV": 3.31, "highest_plasma_frequency_eV": 4.85, "resistivity_times_mean_free_path_along_best_axis_1e-16_ohm_m2": 13.3, "resistivity_times_mean_free_path_along_worst_axis_1e-16_ohm_m2": 30.1}, "structure": {"cell": {"a": 4.604, "c": 10.741}, "sites": [["Ba", "2g", 0, 0.5, 0.2425], ["Pd", "1a", 0, 0, 0], ["Au", "1c", 0.5, 0.5, 0.5], ["Au", "1d", 0, 0, 0.5], ["Au", "2g", 0, 0.5, 0.8623], ["Ga", "1b", 0.5, 0.5, 0], ["Ga", "2g", 0, 0.5, 0.6186]], "relaxed_in": "r²SCAN", "starting_structure": "a calculated one from the Alexandria database"}, "ground_state": {"method": "r²SCAN", "program": "dft", "energy_above_hull_meV_per_atom": 96, "magnetic_order": "none"}, "notes_on_the_results": {"notes": ["The plasma frequency is 4.85 eV in the ab plane and 3.31 along c, with a root mean square of 4.40. On their own k-mesh, these sums have 0.43 states per eV and atom at the Fermi level.", "The resistivity times λ is 13.3 × 10⁻¹⁶ Ω m² in the ab plane and 30.1 along c, with a harmonic mean of 16.3."]}, "run_times": {"this_property": ["r²SCAN single point with band energies (10 atoms, 196 k-points, bands at 40 k-points): 65 s on 4 vCPUs (Intel Xeon).", "r²SCAN single point with band energies, 6 runs (10 atoms, 196 k-points): from 19 s (bands at 105 k-points) to 59 s (bands at 228 k-points) on 16 vCPUs (Intel Xeon), summing to 4.2 min.", "BoltzTraP2, band interpolation and Boltzmann transport, 4 runs (10 atoms, 7 bands): from 5 s (40 irreducible k-points) to 9 s (594 irreducible k-points) on 4 vCPUs (AMD EPYC), summing to 26 s.", "Together these used 73 vCPU-minutes."]}}